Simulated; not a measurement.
{"formula": "DyBi2O4Br", "space_group": "P4/mmm", "property": "electronic permittivity and Born charges", "method": {"name": "HSE06 perturbation theory, with the ions held, on the structure from r²SCAN", "program": "our DFT code", "known_error": "In our tests of HSE06 on 19 crystals without moments, the electronic permittivity was typically 2% from the measured one, and at worst 35% too low, but no tested crystal had 4f in the core."}, "notes": ["The indices and the reflectance, at normal incidence, hold well below the gap and above the vibrations, and the polarisability is by Clausius and Mossotti's relation. A single permittivity is a mean over directions, and the single index and the reflectance follow from the mean electronic permittivity. The principal indices are listed lowest first, and the birefringence is their spread.", "Tensors have x along a and y in the plane of a and b, and a Born tensor is that of the atom at its site's listed position, with a row for each direction of the field.", "The structure's stability wasn't tested in HSE06.", "The values leave out spin–orbit coupling.", "The remaining notes are on the crystal's structure and ground state.", "Dy is calculated as trivalent, with its 4f electrons held in the core, so their moment and levels are left out. Its PAW file is pslibrary's, regenerated with an added f projector that was set by agreement with VASP.", "The gap in r²SCAN is typically 20 to 30% too narrow, by our tests.", "With spin–orbit coupling a gap in r²SCAN is usually too narrow, so it needn't be nearer the real one than the gap without.", "The ground state's values with spin–orbit coupling are our DFT code's without it, plus the changes that VASP finds in r²SCAN, since our DFT code can't add it with our PAW files that hold 4f electrons in the core."], "caution": "The crystal's structure or ground state is in some doubt; see the notes after the results.", "structure": {"cell": {"a": 3.876, "c": 9.256}, "sites": [["Dy", "1a", 0, 0, 0], ["Bi", "2h", 0.5, 0.5, 0.2677], ["O", "4i", 0, 0.5, 0.1485], ["Br", "1b", 0, 0, 0.5]], "relaxed_in": "r²SCAN", "starting_structure": "a measured one from the Crystallography Open Database"}, "values": {"electronic_permittivity": 5.13, "refractive_index": 2.27, "principal_refractive_indices": [2.16, 2.317, 2.317], "birefringence": 0.157, "reflectance_below_the_gap": 0.15, "electronic_polarisability_Å3_per_formula_unit": 19.2, "electronic_permittivity_tensor": [[5.37, 0, 0], [0, 5.37, 0], [0, 0, 4.66]], "born_charges_e": [{"site": "Dy", "mean": 4.19, "tensor": [[3.69, 0, 0], [0, 3.69, 0], [0, 0, 5.19]]}, {"site": "Bi", "mean": 4.34, "tensor": [[5.08, 0, 0], [0, 5.08, 0], [0, 0, 2.84]]}, {"site": "O", "mean": -2.76, "tensor": [[-3.86, 0, 0], [0, -2.16, 0], [0, 0, -2.26]]}, {"site": "Br", "mean": -1.82}]}, "ground_state": {"method": "r²SCAN", "program": "our DFT code", "energy_above_hull_meV_per_atom": 0, "magnetic_order_without_4f_moments": "none"}, "notes_on_the_results": {"notes": ["The remaining notes are on the crystal's structure and ground state.", "The ground state's band edges weren't searched for again with spin–orbit coupling, so its gap with that may be too wide."]}, "run_times": {"this_property": ["Our DFT code, HSE06 single point (8 atoms, 32 k-points): 18 s on 16 vCPUs (AMD EPYC).", "Our DFT code, HSE06 DFPT permittivity and Born charges with their ground state (8 atoms, 32 k-points, 256-point k-mesh for the field's response in a reduced basis, 400-point k-mesh for the sum of the electric susceptibility, 18-point k-mesh for the exact exchange in that response): 6.7 min on 32 vCPUs (AMD EPYC).", "Together these used 3.6 vCPU-hours."]}}